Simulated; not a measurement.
{"title": "The resistivity that dilute I adds to W", "method": "Plane-wave PAW DFT in our DFT code, at 570 eV with a Fermi–Dirac smearing of 0.1 eV. In a small cell of 64 sites, r²SCAN relaxed each defect from one or more shaken starts with no symmetry, and the lowest end was searched for lower electronic and magnetic states in each functional but LAK, which is run without spin, and only where r²SCAN finds no moment. A moment that gains under 0.01 eV is dropped. That form, and up to two within 0.2 eV of it, were then relaxed with their symmetry held in a large cell of 216 sites at the crystal's own lattice, which chose between them. The resistivity is that of a lone defect in the infinite metal, to all orders in the large cell's self-consistent potential (on 4×4×4 k-points), and is averaged over its equivalent sites and orientations. One at.% is one defect for each 100 of the crystal's atoms. PBEsol, RPBE and LAK take the same structure, scaled to their own volume of the crystal. It's the cold, dilute limit, with no phonons, clusters or Kondo effect, and with no spin–orbit coupling unless that is named.", "our tests": "In our r²SCAN tests on about ten symmetric defects in six good metals, a denser mesh or a smearing of 0.04 eV changed the resistivity by at most 2%, and a cell of half the size by at most 4% (or 5% for one very weak scatterer). On 28 impurities' places, about twice as many fresh starts of the same kinds found nothing lower by more than about 0.01 eV, but other kinds of start often did. The functionals' spread is no bound on the error. Where H, B, C, N, O, F, P, S, Cl or Ar stands for a host atom, it was also searched from farther off that site. That found a lower form or pair at about one site in five, as their records say. Other guests had that search only in a few roomy hosts. About 600 of the searched sites also had a wider search in VASP, which led to a still lower form or pair at about 4% of them, so some of the rest probably have one too.", "lab check": "This method passed its lab check on elemental metals. The main method differed from the measured residual resistivities of 67 solutes and vacancies, in 12 elemental metals, by 30% on average, where our limit for passing is 35%. The 6 vacancies were off by a factor of 1.6 on average (5 too high), and the 12 solutes in cobalt by a factor of 1.6 on average (11 too low). The worst was a magnetic solute, too low by a factor of 4.9 in r²SCAN, but within a quarter in three other functionals. The main method differed from 6 less certain values, among them Ru's only two, by a factor of 2.3 on average. We found no measurement for Rh, Ir or a compound.", "host": {"formula": "W", "structure": "bcc", "space group": "Im-3m (229)", "a, b and c in r²SCAN, Å": [3.169, 3.169, 3.169]}, "defects": [{"defect": "I on the W site", "the added resistivity in the dilute limit, in µΩ·cm per at.%, as a mean over directions": {"r²SCAN": 9.74, "PBEsol": 8.49, "RPBE": 8.82, "LAK": 10.6}, "the methods' range, as % of their mean": 22, "that resistivity from the small cell, in r²SCAN": {"relaxed": 9.49, "with the host's atoms left on their sites": 9.76, "relaxed, with spin–orbit coupling": 15.2}, "the relaxed defect, in r²SCAN": {"nearest atoms' distances from it, Å (and those of their sites in the perfect crystal)": ["8 W at 2.79 (2.74)", "6 W at 3.22 (3.17)"], "largest move of a host atom, Å": 0.05, "swelling of the crystal at a fixed number of sites, Å³, from the stress": 4.8, "Bader charge, e": -0.57}, "search": {"starts": 1}, "doubts": ["Some of these results are doubtful; see the notes after them."], "notes_on_the_results": {"doubts": ["Spin–orbit coupling, which these values lack, raises the small cell's by 60%."]}}], "series": ["The resistivity of I in place of an atom in conductors for wiring", "The resistivity of foreign atoms on the W site of W"], "structures, in r²SCAN": {"crystal": {"primitive vectors, Å": [[-1.5845, 1.5845, 1.5845], [1.5845, -1.5845, 1.5845], [1.5845, 1.5845, -1.5845]], "atoms, Å": ["W 0 0 0"], "supercell, in primitive vectors": [[6, 0, 0], [0, 6, 0], [0, 0, 6]]}, "I on the W site": {"place in the crystal, Å": [0.0, 0.0, 0.0], "nearest atoms, from there": ["I 0 0 0", "W 1.611 1.611 -1.611", "W -1.611 -1.611 1.611", "W 1.611 -1.611 1.611", "W -1.611 1.611 -1.611", "W -1.611 1.611 1.611", "W 1.611 1.611 1.611", "W 1.611 -1.611 -1.611", "W -1.611 -1.611 -1.611", "W 3.222 0 0", "W -3.222 0 0", "W 0 3.222 0", "W 0 0 3.222", "W 0 -3.222 0", "W 0 0 -3.222", "W 0 -3.173 3.173", "W 0 3.173 -3.173", "W -3.173 0 3.173", "W 3.173 3.173 0", "W 3.173 0 3.173", "W -3.173 3.173 0", "W 0 3.173 3.173", "W 0 -3.173 -3.173", "W 3.173 0 -3.173", "W 3.173 -3.173 0", "W -3.173 0 -3.173", "W -3.173 -3.173 0"]}}, "run_times": ["r²SCAN relaxation of the perfect crystal in our DFT code (1 atoms): 5 s on 8 vCPUs (AMD EPYC).", "r²SCAN relaxations from several starts, without symmetry, in our DFT code (64 atoms): 1,133 s on 16 vCPUs (Intel Xeon 6975P-C).", "r²SCAN search for lower electronic states in our DFT code (64 atoms): 827 s on 16 vCPUs (Intel Xeon 6975P-C).", "PBEsol stresses of the perfect crystal, for its volume, in our DFT code (1 atoms): 7 s on 8 vCPUs (AMD EPYC).", "PBEsol search for lower electronic states in our DFT code (64 atoms): 431 s on 16 vCPUs (Intel Xeon 6975P-C).", "RPBE stresses of the perfect crystal, for its volume, in our DFT code (1 atoms): 7 s on 8 vCPUs (AMD EPYC).", "RPBE search for lower electronic states in our DFT code (64 atoms): 527 s on 16 vCPUs (AMD EPYC 9755).", "r²SCAN relaxation in our DFT code (216 atoms): 155 s on 16 vCPUs (AMD EPYC).", "r²SCAN residual resistivity in our DFT code, 3 runs (64 to 216 atoms): 40 to 609 s each on 16 vCPUs (AMD EPYC, Intel Xeon).", "PBEsol residual resistivity in our DFT code (216 atoms): 977 s on 16 vCPUs (Intel Xeon).", "RPBE residual resistivity in our DFT code (216 atoms): 415 s on 16 vCPUs (AMD EPYC).", "LAK stresses of the perfect crystal, for its volume, in our DFT code (1 atoms): 7 s on 8 vCPUs (AMD EPYC).", "LAK residual resistivity in our DFT code, in which at least one calculation stopped for want of memory: 266 s on 16 vCPUs (Intel Xeon 6975P-C).", "LAK residual resistivity in our DFT code (216 atoms): 30 s on one H100.", "r²SCAN+SOC residual resistivity in our DFT code (64 atoms): 455 s on 16 vCPUs (Intel Xeon).", "r²SCAN single point on the perfect supercell in our DFT code, 2 runs (64 to 216 atoms): 17 to 57 s each on 16 vCPUs (AMD EPYC).", "PBEsol single point on the perfect supercell in our DFT code (216 atoms): 54 s on 16 vCPUs (AMD EPYC).", "RPBE single point on the perfect supercell in our DFT code (216 atoms): 72 s on 16 vCPUs (AMD EPYC).", "r²SCAN stresses of the perfect crystal, for its volume, in our DFT code (1 atoms): 6 s on 8 vCPUs (AMD EPYC)."]}